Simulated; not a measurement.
{"series": "Core levels of the products of the adsorption of the monoaminosilanes on dried amorphous SiO₂, with strained, exposed Si and 1.4 free OH per nm²", "what_changes": "the amino group", "about": "These values are gathered from the members' own records, and the series may have further members that aren't given here. A pair of members is compared in the methods that have both. The methods disagree on it if two put it in opposite orders, each by more than any stated margin, and it's otherwise too close to tell if one is within that margin. Signs are counted likewise. A percentage is null where the mean size is within the margin. Agreement between methods doesn't show that they're right.", "quantities": [{"quantity": "Si 2p3/2 binding energy from the clean face's vacuum level, in eV", "methods_and_checks": ["Plane-wave PAW DFT in VASP 6.6.1, as the difference of total energies with and without a core hole, corrected on a surface for the hole's periodic images. Each functional takes the same structure, which r²SCAN+rVV10 in our DFT code relaxed, mostly from a learned potential's proposal. Each element's binding energies are tied to one measured line, so the functionals' agreement on their size shows little, and it's their changes between members that test them. The runs have a frozen core, and on our test molecules r²SCAN's 2p shifts of Al, Si, P and S were on average 6 to 7% larger than all-electron PySCF's, by up to 0.6 eV, and some metals' were off by as large a share or more. A small shift whose initial- and final-state parts nearly cancel can be off by a larger one. A member with unlike atoms of an element gives the sort that its note names. Unless the quantity names an element, that atom can be of another element from one member to the next, as the one that binds comes first. Outside metals each face has its own zero, its vacuum level, so a change of binding energy between faces includes that of their potentials, and spectra wouldn't show it as it stands. Members can differ in their site and coverage, and their own records have the known errors."], "members": [{"member": "SiH3(NMe2)", "note": "2p3/2 of Si in C2H8NSi, bonded to 2 H and N, and to O of the surface; its sort is unchecked against measurements", "r²SCAN": 107.3, "HSE06": 107.34, "PBEsol": 107.18}, {"member": "SiH3(NiPr2)", "note": "2p3/2 of Si in C6H16NSi, bonded to 2 H and N, and to O of the surface; its sort is unchecked against measurements", "r²SCAN": 106.85, "HSE06": 106.89, "PBEsol": 106.73}, {"member": "SiH3(NSi2H6)", "note": "2p3/2 of Si in SiH3, bonded to 3 H, and to O of the surface; its sort is unchecked against measurements", "r²SCAN": 107.25, "HSE06": 107.28, "PBEsol": 107.13}], "agreement": {"margin": 0.1, "all methods": {"on_each_member's_sign": {"agree": 3, "disagree": 0}, "on_each_pair's_order": {"agree": 2, "disagree": 0, "too_close_to_tell": 1}}, "HSE06 against r²SCAN": {"on_each_member's_sign": {"agree": 3, "disagree": 0}, "on_each_pair's_order": {"agree": 2, "disagree": 0, "too_close_to_tell": 1}, "mean_difference": 0.0367, "mean_absolute_difference_as_percent_of_the_mean_size": 0.0, "mean_absolute_difference_in_changes_between_members_as_percent_of_their_mean_size": 2.2}, "PBEsol against r²SCAN": {"on_each_member's_sign": {"agree": 3, "disagree": 0}, "on_each_pair's_order": {"agree": 2, "disagree": 0, "too_close_to_tell": 1}, "mean_difference": -0.12, "mean_absolute_difference_as_percent_of_the_mean_size": 0.1, "mean_absolute_difference_in_changes_between_members_as_percent_of_their_mean_size": 0.0}}}, {"quantity": "shift of the named atom's line from the free molecule's, in eV", "methods_and_checks": ["Plane-wave PAW DFT in VASP 6.6.1, as the difference of total energies with and without a core hole, corrected on a surface for the hole's periodic images. Each functional takes the same structure, which r²SCAN+rVV10 in our DFT code relaxed, mostly from a learned potential's proposal. Each element's binding energies are tied to one measured line, so the functionals' agreement on their size shows little, and it's their changes between members that test them. The runs have a frozen core, and on our test molecules r²SCAN's 2p shifts of Al, Si, P and S were on average 6 to 7% larger than all-electron PySCF's, by up to 0.6 eV, and some metals' were off by as large a share or more. A small shift whose initial- and final-state parts nearly cancel can be off by a larger one. A member with unlike atoms of an element gives the sort that its note names. Unless the quantity names an element, that atom can be of another element from one member to the next, as the one that binds comes first. Outside metals each face has its own zero, its vacuum level, so a change of binding energy between faces includes that of their potentials, and spectra wouldn't show it as it stands. Members can differ in their site and coverage, and their own records have the known errors."], "members": [{"member": "SiH3(NMe2)", "note": "2p3/2 of Si in C2H8NSi, bonded to 2 H and N, and to O of the surface; counted from free SiH3(NMe2)'s Si bonded to 3 H and N; its sort is unchecked against measurements", "r²SCAN": 0.59, "HSE06": 0.61, "PBEsol": 0.5}, {"member": "SiH3(NiPr2)", "note": "2p3/2 of Si in C6H16NSi, bonded to 2 H and N, and to O of the surface; counted from free SiH3(NiPr2)'s Si bonded to 3 H and N; its sort is unchecked against measurements", "r²SCAN": 0.44, "HSE06": 0.45, "PBEsol": 0.35}, {"member": "SiH3(NSi2H6)", "note": "2p3/2 of Si in SiH3, bonded to 3 H, and to O of the surface; counted from free SiH3(NSi2H6)'s Si bonded to 3 H and N; its sort is unchecked against measurements", "r²SCAN": 0.09, "HSE06": 0.13, "PBEsol": 0.02}], "agreement": {"margin": 0.1, "all methods": {"on_each_member's_sign": {"agree": 2, "disagree": 0, "too_close_to_tell": 1}, "on_each_pair's_order": {"agree": 3, "disagree": 0}}, "HSE06 against r²SCAN": {"on_each_member's_sign": {"agree": 2, "disagree": 0, "too_close_to_tell": 1}, "on_each_pair's_order": {"agree": 3, "disagree": 0}, "mean_difference": 0.0233, "mean_absolute_difference_as_percent_of_the_mean_size": 6.3, "mean_absolute_difference_in_changes_between_members_as_percent_of_their_mean_size": 6.0}, "PBEsol against r²SCAN": {"on_each_member's_sign": {"agree": 2, "disagree": 0, "too_close_to_tell": 1}, "on_each_pair's_order": {"agree": 3, "disagree": 0}, "mean_difference": -0.0833, "mean_absolute_difference_as_percent_of_the_mean_size": 22.3, "mean_absolute_difference_in_changes_between_members_as_percent_of_their_mean_size": 4.0}}}, {"quantity": "N 1s binding energy from the clean face's vacuum level, in eV", "methods_and_checks": ["Plane-wave PAW DFT in VASP 6.6.1, as the difference of total energies with and without a core hole, corrected on a surface for the hole's periodic images. Each functional takes the same structure, which r²SCAN+rVV10 in our DFT code relaxed, mostly from a learned potential's proposal. Each element's binding energies are tied to one measured line, so the functionals' agreement on their size shows little, and it's their changes between members that test them. The runs have a frozen core, and on our test molecules r²SCAN's 2p shifts of Al, Si, P and S were on average 6 to 7% larger than all-electron PySCF's, by up to 0.6 eV, and some metals' were off by as large a share or more. A small shift whose initial- and final-state parts nearly cancel can be off by a larger one. A member with unlike atoms of an element gives the sort that its note names. Unless the quantity names an element, that atom can be of another element from one member to the next, as the one that binds comes first. Outside metals each face has its own zero, its vacuum level, so a change of binding energy between faces includes that of their potentials, and spectra wouldn't show it as it stands. Members can differ in their site and coverage, and their own records have the known errors."], "members": [{"member": "SiH3(NMe2)", "note": "1s of N in C2H8NSi, bonded to 2 C and Si; its sort is unchecked against measurements", "r²SCAN": 404.31, "HSE06": 404.35, "PBEsol": 404.45}, {"member": "SiH3(NiPr2)", "note": "1s of N in C6H16NSi, bonded to 2 C and Si; its sort is unchecked against measurements", "r²SCAN": 403.53, "HSE06": 403.58, "PBEsol": 403.68}, {"member": "SiH3(NSi2H6)", "note": "1s of N in H6NSi2, bonded to 2 Si, and to Si of the surface; its sort is unchecked against measurements", "r²SCAN": 403.58, "HSE06": 403.63, "PBEsol": 403.69}], "agreement": {"margin": 0.1, "all methods": {"on_each_member's_sign": {"agree": 3, "disagree": 0}, "on_each_pair's_order": {"agree": 2, "disagree": 0, "too_close_to_tell": 1}}, "HSE06 against r²SCAN": {"on_each_member's_sign": {"agree": 3, "disagree": 0}, "on_each_pair's_order": {"agree": 2, "disagree": 0, "too_close_to_tell": 1}, "mean_difference": 0.0467, "mean_absolute_difference_as_percent_of_the_mean_size": 0.0, "mean_absolute_difference_in_changes_between_members_as_percent_of_their_mean_size": 1.3}, "PBEsol against r²SCAN": {"on_each_member's_sign": {"agree": 3, "disagree": 0}, "on_each_pair's_order": {"agree": 2, "disagree": 0, "too_close_to_tell": 1}, "mean_difference": 0.133, "mean_absolute_difference_as_percent_of_the_mean_size": 0.0, "mean_absolute_difference_in_changes_between_members_as_percent_of_their_mean_size": 5.1}}}, {"quantity": "C 1s binding energy from the clean face's vacuum level, in eV", "methods_and_checks": ["Plane-wave PAW DFT in VASP 6.6.1, as the difference of total energies with and without a core hole, corrected on a surface for the hole's periodic images. Each functional takes the same structure, which r²SCAN+rVV10 in our DFT code relaxed, mostly from a learned potential's proposal. Each element's binding energies are tied to one measured line, so the functionals' agreement on their size shows little, and it's their changes between members that test them. The runs have a frozen core, and on our test molecules r²SCAN's 2p shifts of Al, Si, P and S were on average 6 to 7% larger than all-electron PySCF's, by up to 0.6 eV, and some metals' were off by as large a share or more. A small shift whose initial- and final-state parts nearly cancel can be off by a larger one. A member with unlike atoms of an element gives the sort that its note names. Unless the quantity names an element, that atom can be of another element from one member to the next, as the one that binds comes first. Outside metals each face has its own zero, its vacuum level, so a change of binding energy between faces includes that of their potentials, and spectra wouldn't show it as it stands. Members can differ in their site and coverage, and their own records have the known errors."], "members": [{"member": "SiH3(NMe2)", "note": "1s of C in C2H8NSi, bonded to 3 H and N; its sort is unchecked against measurements", "r²SCAN": 291.35, "HSE06": 291.38, "PBEsol": 291.31}, {"member": "SiH3(NiPr2)", "note": "1s of C in C6H16NSi, bonded to H, N and 2 C; its sort is unchecked against measurements", "r²SCAN": 291.2, "HSE06": 291.25, "PBEsol": 291.24}], "agreement": {"margin": 0.1, "all methods": {"on_each_member's_sign": {"agree": 2, "disagree": 0}, "on_each_pair's_order": {"agree": 0, "disagree": 0, "too_close_to_tell": 1}}, "HSE06 against r²SCAN": {"on_each_member's_sign": {"agree": 2, "disagree": 0}, "on_each_pair's_order": {"agree": 1, "disagree": 0}, "mean_difference": 0.04, "mean_absolute_difference_as_percent_of_the_mean_size": 0.0, "mean_absolute_difference_in_changes_between_members_as_percent_of_their_mean_size": 13.3}, "PBEsol against r²SCAN": {"on_each_member's_sign": {"agree": 2, "disagree": 0}, "on_each_pair's_order": {"agree": 0, "disagree": 0, "too_close_to_tell": 1}, "mean_difference": 0.0, "mean_absolute_difference_as_percent_of_the_mean_size": 0.0, "mean_absolute_difference_in_changes_between_members_as_percent_of_their_mean_size": 53.3}}}, {"quantity": "shift from the substrate's own line, of a surface atom that the species has changed, in eV", "methods_and_checks": ["Plane-wave PAW DFT in VASP 6.6.1, as the difference of total energies with and without a core hole, corrected on a surface for the hole's periodic images. Each functional takes the same structure, which r²SCAN+rVV10 in our DFT code relaxed, mostly from a learned potential's proposal. Each element's binding energies are tied to one measured line, so the functionals' agreement on their size shows little, and it's their changes between members that test them. The runs have a frozen core, and on our test molecules r²SCAN's 2p shifts of Al, Si, P and S were on average 6 to 7% larger than all-electron PySCF's, by up to 0.6 eV, and some metals' were off by as large a share or more. A small shift whose initial- and final-state parts nearly cancel can be off by a larger one. A member with unlike atoms of an element gives the sort that its note names. Unless the quantity names an element, that atom can be of another element from one member to the next, as the one that binds comes first. Outside metals each face has its own zero, its vacuum level, so a change of binding energy between faces includes that of their potentials, and spectra wouldn't show it as it stands. Members can differ in their site and coverage, and their own records have the known errors."], "members": [{"member": "SiH3(NMe2)", "note": "1s of surface O bonded to Si, and to Si of the species; its sort is unchecked against measurements", "r²SCAN": -0.27, "HSE06": -0.32, "PBEsol": -0.27}, {"member": "SiH3(NiPr2)", "note": "1s of surface O bonded to Si, and to Si of the species; its sort is unchecked against measurements", "r²SCAN": -0.66, "HSE06": -0.7, "PBEsol": -0.67}, {"member": "SiH3(NSi2H6)", "note": "1s of surface O bonded to Si, and to Si of the species; its sort is unchecked against measurements", "r²SCAN": -0.37, "HSE06": -0.43, "PBEsol": -0.4}], "agreement": {"margin": 0.1, "all methods": {"on_each_member's_sign": {"agree": 3, "disagree": 0}, "on_each_pair's_order": {"agree": 2, "disagree": 0, "too_close_to_tell": 1}}, "HSE06 against r²SCAN": {"on_each_member's_sign": {"agree": 3, "disagree": 0}, "on_each_pair's_order": {"agree": 2, "disagree": 0, "too_close_to_tell": 1}, "mean_difference": -0.05, "mean_absolute_difference_as_percent_of_the_mean_size": 11.5, "mean_absolute_difference_in_changes_between_members_as_percent_of_their_mean_size": 5.1}, "PBEsol against r²SCAN": {"on_each_member's_sign": {"agree": 3, "disagree": 0}, "on_each_pair's_order": {"agree": 2, "disagree": 0, "too_close_to_tell": 1}, "mean_difference": -0.0133, "mean_absolute_difference_as_percent_of_the_mean_size": 3.1, "mean_absolute_difference_in_changes_between_members_as_percent_of_their_mean_size": 7.7}}}]}